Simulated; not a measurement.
{"formula": "Ti4Nb3Rh", "space_group": "Pmmm", "property": "orbital make-up of the electronic states", "method": {"name": "r²SCAN, with Löwdin's projections of the states", "program": "our DFT code", "known_error": "In our tests on 61 crystals, our DFT code and VASP agreed within 0.05 eV on a centre and 1 point on a share nine times in ten, but another choice of orbitals often changes a share by 10 to 60% of itself, and typically moves a centre by 0.1 eV, or by 0.3 for an early metal's d and 0.7 for a metal's p."}, "notes": ["Our DFT code projects the states on free atoms' orbitals, made orthogonal by Löwdin's method, and our own script averages over energy, so counts and shares are approximate.", "A shell's centre is the mean energy of the middle 80% of its filled states, over all its element's atoms, and its marks are the means around their 10% and 90% points. Its count includes its share of the bonds, so a formally empty shell has one too.", "Energies are from the Fermi level, and states are counted down to −12 eV, or −17 for Ti 3d and Nb 4d. A shell may have gaps between its marks, so its centre is a mean and needn't be a level. Weight in a distant band can pull a mark far out, and the centre too.", "Densities of states are of both spins, and are converged to about 5%, except beside narrow peaks and in dips. Those at the Fermi level are averaged over about 0.1 eV, so beside a steep edge they take in its tail.", "The rest of the states lies in shells that aren't named, such as most elements' outer s, or in no orbital, as between the atoms. Most metals' empty p shells aren't projected on, so their neighbours' counts and shares take in part of that weight.", "The remaining notes are on the crystal's structure and ground state.", "r²SCAN can give a metal moments that are too large, or that the real one lacks, and can choose the wrong order."], "values": {"filled_shells": {"Ti 3d": {"electrons_per_atom": 2.8, "centre_eV": -1.47, "lower_mark_eV": -3.4, "upper_mark_eV": -0.2}, "Nb 4d": {"electrons_per_atom": 4.5, "centre_eV": -1.61, "lower_mark_eV": -3.3, "upper_mark_eV": -0.3}, "Rh 4d": {"electrons_per_atom": 8.3, "centre_eV": -3.19, "lower_mark_eV": -4.1, "upper_mark_eV": -1.7}}, "states_at_the_fermi_level_per_eV_per_atom": 1.32, "mean_states_per_eV_per_atom_in_ranges_from_the_fermi_level": {"−1.5 to 0 eV": 1.26, "−0.3 to 0 eV": 1.45, "0 to 0.3 eV": 1.17, "0 to 1.5 eV": 1.0}, "shares_at_the_fermi_level_percent": {"Ti 3d": 47, "Nb 4d": 37, "Rh 4d": 3, "the rest": 14}, "states_at_the_fermi_level_per_eV_per_atom_of_its_element": {"Ti 3d": 1.24, "Nb 4d": 1.29, "Rh 4d": 0.29}}, "structure": {"cell": {"a": 3.161, "b": 4.538, "c": 9.267}, "sites": [["Ti", "1a", 0, 0, 0], ["Ti", "1c", 0, 0, 0.5], ["Ti", "2r", 0, 0.5, 0.2677], ["Nb", "1f", 0.5, 0.5, 0], ["Nb", "2s", 0.5, 0, 0.2509], ["Rh", "1h", 0.5, 0.5, 0.5]], "relaxed_in": "r²SCAN", "starting_structure": "a calculated one from the Alexandria database"}, "ground_state": {"method": "r²SCAN", "program": "our DFT code", "energy_above_hull_meV_per_atom": 79, "magnetic_order": "antiferromagnetic"}, "notes_on_the_results": {"notes": ["Within 1.5 eV of the Fermi level the density of states, per eV and atom and averaged over about 0.1 eV, is highest (1.46) at −0.20 eV. Within 1.5 eV of the Fermi level it is lowest (0.70) at +0.80 eV."]}, "run_times": {"this_property": ["Our DFT code, r²SCAN single point with density of states (16 atoms, 192 k-points, 1,155-point k-mesh for the density of states, spin-polarised): 91 s on 16 vCPUs (AMD EPYC)."]}}